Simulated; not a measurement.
{"formula": "Sc2Ni2Sn3", "space_group": "Cmcm", "property": "orbital make-up of the electronic states", "method": {"name": "r²SCAN, with Löwdin's projections of the states", "program": "our DFT code", "known_error": "In our tests on 61 crystals, our DFT code and VASP agreed within 0.05 eV on a centre and 1 point on a share nine times in ten, but another choice of orbitals often changes a share by 10 to 60% of itself, and typically moves a centre by 0.1 eV, or by 0.3 for an early metal's d and 0.7 for a metal's p."}, "notes": ["Our DFT code projects the states on free atoms' orbitals, made orthogonal by Löwdin's method, and our own script averages over energy, so counts and shares are approximate.", "A shell's centre is the mean energy of the middle 80% of its filled states, over all its element's atoms, and its marks are the means around their 10% and 90% points. Its count includes its share of the bonds, so a formally empty shell has one too.", "Energies are from the Fermi level, and states are counted down to −12 eV, or −17 for Sc 3d, Sn 5s and Sn 5p. A shell may have gaps between its marks, so its centre is a mean and needn't be a level. Weight in a distant band can pull a mark far out, and the centre too.", "Densities of states are of both spins, and are converged to about 5%, except beside narrow peaks and in dips. Those at the Fermi level are averaged over about 0.1 eV, so beside a steep edge they take in its tail.", "The rest of the states lies in shells that aren't named, such as most elements' outer s, or in no orbital, as between the atoms. Most metals' empty p shells aren't projected on, so their neighbours' counts and shares take in part of that weight.", "The d shell of Sc is wide enough to take in part of the neighbours' states, so its weight in the filled states and at the Fermi level can be too high.", "These states are calculated without spin–orbit coupling, which would split Sn 5p.", "The remaining notes are on the crystal's structure and ground state.", "r²SCAN puts grey tin, the reference for Sn, about 0.1 eV per atom too far below white tin, the metal (against the real difference in Mehl et al., arXiv:2010.07168). So a metal's formation energy can be about 0.1 eV too high for each Sn atom, as our fit to measured intermetallics also finds, with a wide scatter. That changes its energy above the hull only where elemental Sn is a competing phase."], "caution": "The crystal's structure or ground state is in some doubt; see the notes after the results.", "structure": {"cell": {"a": 4.206, "b": 18.846, "c": 6.867}, "sites": [["Sc", "4c", 0, 0.0278, 0.25], ["Sc", "4c", 0, 0.8328, 0.25], ["Ni", "8f", 0, 0.2921, 0.548], ["Sn", "4c", 0, 0.2121, 0.25], ["Sn", "8f", 0, 0.4233, 0.0375]], "relaxed_in": "r²SCAN", "starting_structure": "a guess, made by putting other elements into a known structure and scaling its cell"}, "values": {"filled_shells": {"Sc 3d": {"electrons_per_atom": 1.9, "centre_eV": -1.78, "lower_mark_eV": -5.7, "upper_mark_eV": -0.3}, "Ni 3d": {"electrons_per_atom": 8.9, "centre_eV": -1.79, "lower_mark_eV": -3.1, "upper_mark_eV": -0.8}, "Sn 5s": {"electrons_per_atom": 1.4, "centre_eV": -7.76, "lower_mark_eV": -9.8, "upper_mark_eV": -3.3}, "Sn 5p": {"electrons_per_atom": 3.0, "centre_eV": -3.02, "lower_mark_eV": -6.2, "upper_mark_eV": -0.8}}, "states_at_the_fermi_level_per_eV_per_atom": 0.51, "mean_states_per_eV_per_atom_in_ranges_from_the_fermi_level": {"−1.5 to 0 eV": 1.08, "−0.3 to 0 eV": 0.58, "0 to 0.3 eV": 0.45, "0 to 1.5 eV": 0.49}, "shares_at_the_fermi_level_percent": {"Sc 3d": 38, "Ni 3d": 28, "Sn 5p": 24, "Sn 5s": 2, "the rest": 7}, "states_at_the_fermi_level_per_eV_per_atom_of_its_element": {"Sc 3d": 0.68, "Ni 3d": 0.49, "Sn 5s": 0.023, "Sn 5p": 0.29}}, "ground_state": {"method": "r²SCAN", "program": "our DFT code", "energy_above_hull_meV_per_atom": 84, "magnetic_order": "none"}, "notes_on_the_results": {"notes": ["Within 1.5 eV of the Fermi level the density of states, per eV and atom and averaged over about 0.1 eV, is highest (1.74) at −1.35 eV. It stays above half of that from −2.48 to −0.48 eV, which reaches beyond those 1.5 eV. Within 1.5 eV of the Fermi level it is lowest (0.37) at +0.45 eV.", "The remaining notes are on the crystal's structure and ground state.", "The crystal's relaxation moved far from the starting structure."]}, "run_times": {"this_property": ["Our DFT code, r²SCAN single point with density of states (14 atoms, 405 k-points, 2,560-point k-mesh for the density of states): 86 s on 16 vCPUs (AMD EPYC)."]}}